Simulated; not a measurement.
{"formula": "CaV2O6", "space_group": "C2/m", "property": "point defect", "of": {"defect": "La on Ca's site"}, "method": {"name": "HSE06 supercell at one k-point, with the atoms held where r²SCAN left them after a search in PBEsol, and corrected for its size", "program": "VASP 6.6.1, with our DFT code for the band gap and the permittivities, and pydefect 0.10.1 for the correction"}, "notes": ["Charges from +1 to −1 were calculated, in a supercell of 54 atoms whose images lie 9.5 Å apart. There, at one mean-value k-point, away from Γ, VASP relaxed ten defect structures with PBEsol, and then, with r²SCAN, the best at each charge that the defect held. A relaxation stops, often at its first step in the second functional, once it is predicted to gain under 4 meV more in the first or 8 meV in the second, and that gain is counted. One that runs out of steps may have up to 50 meV left. The size correction (after Kumagai and Oba) uses a static permittivity of 7.4 to 17.5 by axis.", "Only the nearest neighbours are listed, so longer bonds may be left out.", "In such a compound of V, HSE06's gap may be too wide as well as too narrow, and the levels' depths err with it.", "The remaining notes are on the crystal's structure and ground state.", "A crystal with this formula and space group has been made, but this one began from another, predicted structure, and needn't have the same arrangement of atoms.", "In our tests on thirteen oxides of pentavalent V, the gap in r²SCAN was from 13% narrower than the measured one to 30% wider, and more often wider."], "caution": "Some of these results are doubtful; see the notes after them.", "structure": {"cell": {"a": 10.111, "b": 3.636, "c": 7.131, "beta": 103.51}, "sites": [["Ca", "2a", 0, 0, 0], ["V", "4i", 0.2362, 0, 0.6712], ["O", "4i", 0.0901, 0, 0.7282], ["O", "4i", 0.246, 0, 0.3964], ["O", "4i", 0.36, 0, 0.874]], "relaxed_in": "r²SCAN", "starting_structure": "a calculated one from the Alexandria database"}, "values": {"host_band_gap_eV": 4.51, "stable_charges": [1, 0], "transition_levels": [{"charges": "+1/0", "above_valence_band_eV": 3.66, "below_conduction_band_eV": 0.84}]}, "ground_state": {"method": "r²SCAN", "program": "our DFT code", "energy_above_hull_meV_per_atom": 0, "magnetic_order": "none"}, "notes_on_the_results": {"notes": ["VASP then ran HSE06 on two of the defect's structures and on the perfect cell, with the atoms held. Those are the states that were stable in r²SCAN or might become so, with any other spin that lay lowest in PBEsol but that neither of the two could hold, and the hybrid hasn't tested any other charge. The valence-band top is the perfect cell's highest level, moved by r²SCAN's step from its k-point to the true top, and the gap of 4.5 eV is HSE06's by our DFT code.", "As the Fermi level rises through the gap, the defect's charge goes from +1 to 0. (+1/0) lies 3.66 eV above the valence-band top and 0.84 eV below the conduction-band bottom. No negative state was found to be stable in the gap.", "Counting from the valence-band top, the study from r²SCAN's energies, in the same gap, has (+1/0) at 3.45 eV.", "At a charge of +1, it has 6 O at 2.38 to 2.42 Å, where Ca had 6 O at 2.34 Å. At a charge of 0, with one unpaired electron and 66% of the atoms' spin on one V, it has 6 O at 2.40 Å, where Ca had 6 O at 2.34 Å.", "At a charge of 0, HSE06 leaves a force of 3.1 eV/Å, net of any in the perfect cell, on an atom, so that state might gain up to some tenths of an eV by relaxing.", "Where La has a partly filled d or f shell, its levels are less sure, since its structures and spins come from semilocal functionals, and a hybrid too can misplace such a shell. At a charge of −1 the extra electrons spread widely from each of the search's usual starting structures that settled in PBEsol, whose conduction band lies too low. A DX centre isn't ruled out."], "on_the_method": {"known_error": "Twenty donors' levels were 0.13 eV from measured ones on average, but the eight deeper than 0.1 eV were 0.3 off and the worst 1.2."}}, "run_times": {"this_property": ["Our DFT code, r²SCAN single point (9 atoms, 100 k-points): 7 s on 4 vCPUs (AMD EPYC).", "Our DFT code, HSE06 single point with band energies (9 atoms, 50 k-points, bands at 4 k-points): 43 s on 16 vCPUs (AMD EPYC).", "Our DFT code, r²SCAN single point with band energies (9 atoms, 162 k-points, bands at 4 k-points): 7 s on 4 vCPUs (AMD EPYC).", "Our DFT code, r²SCAN DFPT Γ-point phonons, permittivity and Born charges with their ground state (9 atoms, 100 k-points, further k-points of its own for the field's response): 17 s on 16 vCPUs (AMD EPYC).", "pydefect, finite-size charge corrections, 11 runs: 2 to 3 s each on 4 vCPUs (AMD EPYC), summing to 26 s.", "Its runs, timed or not, include those on the perfect crystal, and the semilocal search for the defect's structures."]}}